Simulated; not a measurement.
{"formula": "TiRhSb", "space_group": "F-43m", "property": "band gap", "method": {"name": "HSE06, without phonons or spin–orbit coupling, but for the values that name the coupling", "program": "dft", "known_error": "In our tests on 13 compounds of Ru, Rh or Os without moments, to which it gave under 2.3 eV, HSE06's gap was always wider than the measured one, by 0.35 eV on average."}, "notes": ["HSE06's band edges were sought on its k-mesh, at points where the ground state's bands lie at or near their edges, and where its own levels pointed to a narrower gap. So a place that symmetry doesn't fix is usually taken from those bands, and is only rough.", "The change that spin–orbit coupling makes to the gap is from HSE06 made self-consistent with it.", "Coordinates of k are in the reciprocal axes of the conventional cell."], "structure": {"cell": {"a": 6.105}, "sites": [["Ti", "4a", 0, 0, 0], ["Rh", "4c", 0.25, 0.25, 0.25], ["Sb", "4b", 0.5, 0.5, 0.5]], "relaxed_in": "r²SCAN", "starting_structure": "a calculated one from the Materials Cloud three-dimensional crystals database, as copied in the data set Massive Atomic Diversity"}, "values": {"band_gap_eV": 1.48, "gap_type": "indirect", "valence_top_at": "Γ", "conduction_bottom_at": "X", "least_direct_gap_eV": 2.39, "least_direct_gap_at": "near k = (0.29, 0.29, 0)", "band_gap_with_spin_orbit_eV": 1.43, "least_direct_gap_with_spin_orbit_eV": 2.36}, "ground_state": {"method": "r²SCAN", "program": "dft", "energy_above_hull_meV_per_atom": 0, "band_gap_eV": 0.94, "band_gap_with_spin_orbit_eV": 0.9, "magnetic_order": "none"}, "run_times": {"this_property": ["HSE06 single point with band energies, 2 runs (3 atoms): 9 s (4×4×4 k-mesh, bands at 1 k-point) and 41 s (7×7×7 k-mesh, bands at 3 k-points) on 16 vCPUs.", "HSE06+SOC single point with band energies (3 atoms, 4×4×4 k-mesh, bands at 1 k-point): 13 s on 16 vCPUs (AMD EPYC).", "Together these used 17 vCPU-minutes."]}}